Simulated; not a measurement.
{"property": "adsorption energy", "adsorbate": "H2O", "adsorbate_name": "water", "adsorbate_formula": "H2O", "surface": "bare TiN(100)", "series": ["Adsorption of the hydrides of C, N, O and F on bare TiN(100), changing the element", "Adsorption of the hydrides of group 16 on bare TiN(100), changing the element", "Adsorption of water and the alcohols, ROH, on bare TiN(100), changing the group R", "Adsorption of OHx on bare TiN(100), changing the number of H", "Adsorption of oxidants on bare TiN(100), changing the oxidant", "Adsorption of H2O on the bare (100) faces of cubic nitrides and carbides, changing the compound", "Adsorption of H2O on the metals, nitrides and oxides that meet in selective deposition, changing the surface"], "definition": "The energy of the slab with one adsorbate, less those of the relaxed clean slab and the free adsorbate, so that a negative one means binding. It has no zero-point, thermal or spin–orbit term.", "method": "Plane-wave PAW DFT, with a dipole correction and Gaussian smearing of 0.2 eV, extrapolated to none. r²SCAN+rVV10 relaxed the slabs at a cutoff of 570 eV with a shifted 2×2 mesh, and their energies are single points with a Γ-centred 3×3 mesh. rev-vdW-DF2, vdW-DF2 and RPBE each relaxed the lowest structure and its references again, with no search of its own (so a looser form may be lower in it) and with the slab scaled to its own lattice, at 510 eV (570 for vdW-DF2). The free adsorbate is in a box, at Γ with 0.01 eV of smearing. The DFT code's cutoffs are the middle of a smooth edge, and its single points have its search for lower electronic states. The slab's runs have no spin.", "slab": "The slab was cut from the bulk crystal, with 4 atomic layers. The lowest 2 are held at the bulk's places. Its cell has 52 Ti and 52 N, and one adsorbate on one side, which is 0.86 per nm².", "search": "The learned potential PET-MAD with D3 and another learned potential proposed poses from 208 starts and 40 further moves. DFT took a few steps in 7 trials, and went on to relax 3. The search was for the whole molecule, and didn't look for its reactions, whose products may lie much lower. Starts were put in contact, so a barrier may lie between the gas and a structure here.", "known_errors": "Against 5 measured energies of small molecules on RuO₂, IrO₂ and TiN, r²SCAN+rVV10 failed our check. It missed them by 0.47 eV on average (41% of their mean), mostly binding too strongly. The other methods' errors in the energies were 31% in rev-vdW-DF2, 17% in vdW-DF2 and 36% in RPBE. Against the RPA on its own structures, on Cu, Ru, Mo and TiN, r²SCAN+rVV10 bound molecules more strongly by 0.42 eV on average (44%, in 38 cases), and atoms and radicals by 0.45 eV (12%, in 17). rev-vdW-DF2 did so by 21% and 13%. In 70 random cases, two searches that were at least as thorough as this one differed by over 0.05 eV in five (by up to 1.2 eV, or about 50%), and in a sixth only one of them found a minimum with the molecule whole. So a lower structure is missed in a few per cent or more. In 25 cases, 1.3 to 2 times the area moved the energy by 0.02 eV on average (1%), and 0.19 at most. On ten metallic faces two more held layers moved CO's and O's energies by 0.06 eV on average (2%), and by 0.13 at most. ", "adsorption_energy_eV": {"r²SCAN+rVV10": -0.72, "rev-vdW-DF2": -0.61, "vdW-DF2": -0.56, "RPBE": -0.23}, "agreement": "The 4 functionals agree on the sign. They span 0.49 eV, or 68% of r²SCAN+rVV10's value.", "in_r²SCAN+rVV10": {"geometry": {"about": "A bond here is a distance within 0.4 Å of the sum of two covalent radii, or 0.3 Å with H.", "binding": "Its O is bonded to 1 Ti of the surface.", "bonds_to_the_surface": {"adsorbate O (which had bonds to 2 H) to surface Ti (which had 5 N among its neighbours)": {"ang": [2.29], "bond_index_ICOBI": [0.23]}}, "height_of_its_lowest_O_over_the_outermost_N_and_Ti_ang": 2.27, "its_most_changed_bonds_free_and_adsorbed_ang": {"O–H": [[0.96, 0.968], [0.96, 0.968]]}, "angles_free_and_adsorbed_deg": {"at its bonded O": [[104.4], [104.3]]}, "largest_move_in_the_slab_but_for_H_ang": {"Ti": 0.07}, "shortest_distance_to_its_periodic_images_ang": 9.54}, "parts_of_the_energy_eV": {"straining_the_slab": 0.04, "straining_the_adsorbate": 0.0, "joining_the_two_in_those_shapes": -0.76}, "rVV10's_term_within_the_whole_eV": -0.13, "bader_charges_e": {"net_on_the_adsorbate's_atoms": -0.01, "at_its_closest_bonds_before_and_after": {"adsorbate O (which had bonds to 2 H)": [-1.14, -1.19], "surface Ti (which had 5 N among its neighbours)": [1.84, 1.89]}}, "dipole_of_the_free_adsorbate_debye": 1.84, "work_function_clean_and_covered_eV": [2.78, 2.65], "d_band_centre_of_the_clean_site_from_the_fermi_level_eV": {"Ti": 0.83}, "vibrations": {"about": "Harmonic and unscaled. The slab is fixed but for atoms bonded to the adsorbate (unless 6.5 or more times as heavy as their partner), so some modes are partly the slab's. The zero-point change is with all of it fixed. The adsorbed list has only modes with over 12% of their kinetic energy on the adsorbate. Modes against the surface are rough, and those under 100 cm⁻¹ aren't listed.", "free_per_cm": [3914, 3808, 1639], "adsorbed_per_cm": [3760, 3677, 1627, 510, 506, 327, 244, 233, 215, 107], "change_of_zero_point_energy_on_adsorption_eV": 0.08}, "structure": {"about": "In Å, from the slab's nearest atom, with z along the outward normal.", "cell_ang": [[10.77, 0.0, 0.0], [0.0, 10.77, 0.0], [0.0, 0.0, 23.0]], "adsorbate": ["O 0.12 0.17 2.28", "H -0.19 1.09 2.33", "H 1.08 0.24 2.33"], "nearest_atoms_of_the_slab": ["Ti 0.00 0.00 0.00", "N 2.09 0.43 0.10", "N -0.41 2.10 0.10", "N 0.43 -2.06 0.08", "N -2.07 -0.40 0.08", "Ti 1.68 2.51 -0.07", "Ti 2.50 -1.65 -0.07", "Ti -2.48 1.68 -0.07", "Ti 4.16 0.85 -0.06", "Ti -1.65 -2.47 -0.06"]}}, "as_the_other_functionals_relaxed_it": {"rev-vdW-DF2": {"lattice_longer_by_percent": 0.1, "bond_from_its_O_to_Ti_ang": 2.31}, "vdW-DF2": {"lattice_longer_by_percent": 2.5, "bond_from_its_O_to_Ti_ang": 2.36}, "RPBE": {"lattice_longer_by_percent": 1.2, "bond_from_its_O_to_Ti_ang": 2.44}}, "orbital_levels_from_the_vacuum_eV": {"about": "An empty level within 1.2 eV of the vacuum is left out.", "r²SCAN+rVV10": {"free_adsorbate": {"highest_filled": -7.59}}}, "runs_below": "They are those on the slab with its adsorbate, and any that ran out of memory. The references' had like inputs, and are left out with their warnings. The first steps were stopped after six on purpose, which the DFT code can call a failure.", "run_times": ["relaxations with a learned potential, and not DFT, 2 runs (107 atoms): 2 to 18 s each on one shared H100.", "anneals by molecular dynamics, and relaxations with a learned potential, and not DFT (107 atoms): 27 s on one shared H100.", "search for poses with the learned potential PET-MAD-S 1.6.0 and D3 (107 atoms): 740 s on 16 vCPUs (AMD EPYC).", "r²SCAN+rVV10 first steps from several poses in the DFT code, 2 runs (107 atoms): 518 to 692 s each on 8 vCPUs (AMD EPYC).", "r²SCAN+rVV10 relaxation, 2 runs (107 atoms): 173 to 175 s each on 8 vCPUs (AMD EPYC).", "r²SCAN+rVV10 forces at displaced structures, for vibrations, in the DFT code (107 atoms): 1,062 s on 8 vCPUs (AMD EPYC).", "run in the DFT code that needed more memory: 399 s on 8 vCPUs (AMD EPYC).", "r²SCAN+rVV10 single point (107 atoms): 268 s on 16 vCPUs (AMD EPYC).", "rev-vdW-DF2 relaxation (107 atoms): 87 s on 8 vCPUs (AMD EPYC).", "rev-vdW-DF2 single point (107 atoms): 81 s on 8 vCPUs (AMD EPYC).", "vdW-DF2 relaxation (107 atoms): 164 s on 8 vCPUs (AMD EPYC).", "vdW-DF2 single point (107 atoms): 122 s on 8 vCPUs (AMD EPYC).", "RPBE relaxation (107 atoms): 83 s on 8 vCPUs (AMD EPYC).", "RPBE single point (107 atoms): 77 s on 8 vCPUs (AMD EPYC)."]}